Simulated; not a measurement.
{"material": "amorphous SiO₂/largely crystalline HfO₂ with an oxide layer of 50% Sm and 50% Sr", "family": "dipole layers between amorphous silica and largely crystalline hafnia", "design": {"dopant": "Sm", "codopant": "Sr", "share": 50}, "added_cations_1e14_per_cm2": {"Sm": 3.63, "Sr": 3.63}, "method": "Learned potentials made this structure. NEP89 quenched the two films, and PET-MAD relaxed them, and then, with every mass set to 25 u, melted the middle of the stack at 5000 K, held it at 3200 K for 4.5 ps, cooled it to 1400 K in 9 ps and then to 100 K, and relaxed it. r²SCAN in our DFT code at 500 eV (PAW, Γ point, dipole correction) then relaxed it for up to 12 steps, towards 0.12 eV/Å. Atoms tagged 0 stayed where the potentials put them, and those tagged 2 moved as one body. The undoped stacks' and crystalline oxides' values were calculated beforehand in our DFT code, with the same PAW files. A threshold shift is the vacuum step of a blank, which is the same stack with a layer of HfO₂, less this stack's. The learned potential is poor for open 4f shells, so it melted Y in place of Sm, and only the DFT relaxation tells the two apart. There Sm is trivalent, with its 4f electrons held in the core, so their levels are left out of the gap.", "check_against_measurements": "This method missed its check: for six elements, differences between mean shifts were 0.32 V off, where 0.25 was allowed and predicting no change gives 0.44. That supports a large change's direction, and not its size. The other quantities are unchecked. No measured shift was compared for Sm. Measured with Sr alone, in other stacks: the most negative of five caps of unknown dose (Kirsch et al., Applied Physics Letters, 2008), whose shifts were 0.25 to 0.6 V in size (Sivasubramani et al., VLSI Symposium 2007).", "limits": "There is no silicon channel, gate metal or fixed charge, and the layer was put at the interface by hand. The potentials have no explicit long-range electrostatics. PET-MAD's energies favour large dipoles more than r²SCAN's do, so it probably exaggerates differences between layers. The slab's free faces can set its gap. The melt's height is fixed by an assumed volume for each oxide, which the added thickness mostly repeats.", "note": "This is one small glass. Its step scatters from glass to glass by 0.6 to 1.2 V, depending on the layer, so only the mean of many is a prediction. A state's shares are as our DFT code divides it among the atoms, and another division would give other shares.", "caution": "Some of these results are doubtful; see the notes after them.", "zero_of_the_shifts": "The blank only adds HfO₂ to HfO₂, which should shift nothing, yet its vacuum step lies 0.26 ± 0.05 V from that of the stack with no layer, for an unknown cause. So the zero of these shifts is unsure by about that much, and those from the blank were mostly more negative than the measured ones.", "threshold_shift_of_all_cells_V": {"mean": -0.923, "standard_error": 0.067, "cells": 128, "mean_from_the_stack_with_no_layer": -0.659}, "r2SCAN": {"vacuum_step_hafnia_less_silica_eV": 0.22, "slab_gap_eV": 3.518, "highest_filled_state_shares": {"O": 0.94, "Si": 0.01, "Hf": 0.0, "Sr": 0.01, "Sm": 0.04}, "lowest_empty_state_shares": {"O": 0.72, "Si": 0.19, "Hf": 0.0, "Sr": 0.07, "Sm": 0.01}, "threshold_shift_V": -1.515, "largest_force_left_eV_per_angstrom": 0.092, "dopants": {"Sm": {"effective_coordination_number": 5.65, "oxygen_bond_angstrom": 2.32, "share_of_its_oxygens_on_Si": 0.4, "share_of_its_oxygens_on_Hf": 0.6}, "Sr": {"effective_coordination_number": 4.86, "oxygen_bond_angstrom": 2.522, "share_of_its_oxygens_on_Si": 0.82, "share_of_its_oxygens_on_Hf": 0.12}}, "Si_O_Si_bridges": 41, "oxygens_on_one_Si": 14, "O_O_bonds": 0}, "structure_from_the_learned_potentials": {"cell_angstrom": [10.5, 10.5, 29.0], "elements": "O O Si O O O O Si O O O Si O O O Si O Si Si O O O O O O O Si O Si Si O O O Si O O Si O Si O Si O O O O Si O O Si O Si O O O O Si O O Si O O Si Si O O Si Si O Si Si O O O O Hf O O O O O O O O O Hf Hf O Hf Hf O O Hf O Hf O O O Hf O Hf Hf O O O O O O Hf Hf O O O Hf Hf O O Hf O Hf O O Hf O O O Hf O O O O Hf Hf O Hf O O O Hf O O O O Hf Hf Sr O O O O O O Sm Sr O Sr O Sm Sr O Sm O Sm", "tags": "100010011000011001001011001001101010111110011001111100111000010011110011221211122212221211122112112121212221221112121211222212211112221121112121111111111111111111", "positions_angstrom": [[6.52, 8.987, 9.765], [10.329, 9.98, 5.346], [3.38, 1.358, 6.049], [6.757, 5.049, 8.243], [0.484, 9.147, 9.938], [6.169, 8.656, 5.546], [4.841, 9.188, 7.728], [4.045, 0.282, 11.48], [8.001, 9.162, 13.33], [3.032, 5.545, 5.121], [8.821, 7.913, 5.422], [7.364, 7.682, 6.089], [7.902, 3.769, 6.274], [8.722, 7.729, 10.22], [3.632, 1.615, 10.454], [0.332, 0.782, 6.164], [10.494, 8.426, 7.454], [4.358, 1.998, 9.007], [10.331, 9.633, 8.544], [9.469, 2.91, 8.27], [9.376, 4.485, 10.401], [4.723, 3.605, 8.87], [5.696, 5.156, 10.836], [5.606, 0.911, 8.977], [10.488, 4.592, 6.566], [1.016, 7.548, 5.155], [8.827, 3.02, 9.806], [3.54, 8.05, 5.783], [9.413, 3.357, 6.71], [4.79, 5.367, 12.238], [1.253, 4.125, 11.565], [0.295, 0.471, 7.768], [9.279, 1.821, 10.711], [10.304, 8.426, 5.824], [4.166, 6.843, 12.187], [1.853, 0.997, 5.729], [10.234, 7.965, 10.821], [1.978, 5.296, 13.821], [2.205, 3.971, 12.926], [7.312, 3.25, 13.641], [2.111, 5.675, 15.44], [9.912, 2.078, 5.842], [6.963, 6.157, 5.786], [7.19, 3.16, 9.876], [1.083, 4.715, 9.079], [3.625, 4.202, 5.887], [1.872, 6.428, 7.286], [2.795, 10.315, 12.347], [7.891, 8.539, 9.054], [4.184, 9.595, 10.297], [6.087, 4.281, 9.518], [9.792, 0.574, 13.008], [3.558, 1.579, 7.656], [3.666, 2.724, 5.198], [1.722, 2.607, 13.564], [5.26, 9.83, 9.128], [5.492, 0.332, 12.221], [4.324, 0.111, 5.582], [2.386, 6.914, 5.803], [5.187, 4.408, 6.254], [7.48, 7.823, 7.689], [9.601, 9.526, 13.409], [4.714, 9.126, 6.127], [2.556, 3.998, 7.11], [0.521, 6.569, 10.842], [0.402, 4.977, 10.502], [6.921, 4.551, 14.465], [1.132, 9.985, 18.134], [6.7, 4.818, 6.632], [1.29, 4.928, 7.522], [8.134, 5.65, 14.654], [8.745, 9.864, 8.771], [6.348, 5.778, 23.815], [1.098, 8.532, 22.054], [2.781, 3.532, 18.265], [1.09, 5.804, 21.863], [7.995, 0.724, 15.164], [2.81, 9.966, 20.225], [8.028, 9.666, 18.055], [4.602, 8.534, 22.042], [4.601, 0.558, 21.857], [6.349, 0.528, 23.81], [1.15, 2.251, 17.916], [2.846, 5.779, 23.809], [9.851, 9.652, 22.352], [8.097, 1.814, 23.447], [8.322, 5.07, 18.043], [8.097, 7.063, 23.444], [1.105, 0.884, 19.66], [4.444, 10.019, 18.176], [2.831, 4.544, 16.343], [4.598, 1.816, 23.441], [4.597, 3.282, 22.052], [4.54, 0.94, 19.682], [6.202, 9.92, 20.137], [9.848, 8.216, 23.879], [6.489, 7.202, 19.558], [9.881, 3.425, 18.403], [6.346, 8.219, 23.866], [4.587, 6.104, 19.772], [4.598, 7.068, 23.436], [4.538, 2.378, 18.01], [6.346, 2.969, 23.876], [6.258, 8.084, 16.42], [1.094, 3.279, 22.051], [9.845, 5.774, 23.815], [8.104, 8.528, 22.054], [10.01, 8.666, 18.469], [9.843, 4.398, 22.344], [9.845, 2.967, 23.872], [6.405, 4.675, 20.126], [9.784, 4.66, 20.22], [8.123, 5.978, 19.801], [2.845, 4.4, 22.344], [9.933, 9.886, 20.154], [2.851, 8.218, 23.866], [2.795, 8.706, 18.674], [9.851, 0.526, 23.823], [9.324, 5.653, 16.224], [4.378, 7.471, 18.164], [2.846, 2.968, 23.871], [2.851, 9.651, 22.34], [8.104, 0.553, 21.866], [4.599, 5.803, 21.859], [2.865, 7.249, 20.139], [1.096, 1.815, 23.443], [2.852, 0.527, 23.808], [4.734, 4.925, 18.167], [9.745, 7.207, 19.846], [9.962, 1.98, 19.848], [6.097, 8.794, 18.353], [6.348, 4.4, 22.346], [8.094, 3.275, 22.052], [1.095, 7.065, 23.443], [2.806, 2.022, 19.849], [9.125, 7.55, 17.025], [8.095, 5.803, 21.862], [1.106, 6.092, 19.781], [2.923, 4.704, 20.08], [10.203, 9.24, 14.857], [1.094, 0.556, 21.862], [6.192, 2.055, 19.867], [6.355, 9.651, 22.341], [6.274, 3.418, 18.35], [6.114, 8.294, 12.126], [1.025, 4.763, 18.346], [5.789, 5.43, 13.56], [9.852, 3.725, 16.357], [0.633, 6.197, 15.72], [6.258, 4.397, 15.962], [1.205, 7.496, 18.271], [7.536, 1.204, 13.176], [0.055, 1.678, 15.314], [3.754, 4.117, 12.372], [2.273, 7.977, 13.287], [10.37, 8.509, 12.327], [8.067, 9.179, 15.765], [0.993, 1.39, 11.52], [3.145, 6.952, 15.365], [4.963, 6.211, 16.325], [8.036, 2.463, 18.107], [8.061, 0.824, 19.654]]}, "structure_after_r2SCAN": {"cell_angstrom": [10.5, 10.5, 29.0], "elements": "O O Si O O O O Si O O O Si O O O Si O Si Si O O O O O O O Si O Si Si O O O Si O O Si O Si O Si O O O O Si O O Si O Si O O O O Si O O Si O O Si Si O O Si Si O Si Si O O O O Hf O O O O O O O O O Hf Hf O Hf Hf O O Hf O Hf O O O Hf O Hf Hf O O O O O O Hf Hf O O O Hf Hf O O Hf O Hf O O Hf O O O Hf O O O O Hf Hf O Hf O O O Hf O O O O Hf Hf Sr O O O O O O Sm Sr O Sr O Sm Sr O Sm O Sm", "tags": "100010011000011001001011001001101010111110011001111100111000010011110011221211122212221211122112112121212221221112121211222212211112221121112121111111111111111111", "positions_angstrom": [[6.502, 8.998, 9.769], [10.329, 9.98, 5.346], [3.38, 1.358, 6.049], [6.757, 5.049, 8.243], [0.479, 9.163, 9.935], [6.169, 8.656, 5.546], [4.841, 9.188, 7.728], [4.036, 0.33, 11.432], [7.99, 9.329, 13.139], [3.032, 5.545, 5.121], [8.821, 7.913, 5.422], [7.364, 7.682, 6.089], [7.902, 3.769, 6.274], [8.723, 7.715, 10.168], [3.622, 1.656, 10.418], [0.332, 0.782, 6.164], [10.494, 8.426, 7.454], [4.371, 2.008, 8.993], [10.331, 9.633, 8.544], [9.469, 2.91, 8.27], [9.318, 4.599, 10.291], [4.723, 3.605, 8.87], [5.64, 5.242, 10.788], [5.621, 0.921, 8.956], [10.488, 4.592, 6.566], [1.016, 7.548, 5.155], [8.789, 3.109, 9.786], [3.54, 8.05, 5.783], [9.413, 3.357, 6.71], [4.661, 5.499, 12.137], [1.137, 4.138, 11.532], [0.295, 0.471, 7.768], [9.222, 1.963, 10.771], [10.304, 8.426, 5.824], [4.037, 6.966, 12.02], [1.853, 0.997, 5.729], [10.219, 7.963, 10.79], [1.869, 5.431, 13.682], [2.135, 4.069, 12.869], [7.154, 3.493, 13.402], [1.906, 5.859, 15.294], [9.912, 2.078, 5.842], [6.963, 6.157, 5.786], [7.153, 3.198, 9.893], [1.085, 4.673, 9.063], [3.625, 4.202, 5.887], [1.872, 6.428, 7.286], [2.787, 10.412, 12.313], [7.872, 8.552, 9.053], [4.122, 9.64, 10.243], [6.053, 4.322, 9.522], [9.94, 0.572, 12.806], [3.558, 1.579, 7.656], [3.666, 2.724, 5.198], [1.72, 2.697, 13.523], [5.248, 9.844, 9.126], [5.502, 0.373, 12.099], [4.324, 0.111, 5.582], [2.386, 6.914, 5.803], [5.187, 4.408, 6.254], [7.48, 7.823, 7.689], [9.604, 9.597, 13.304], [4.714, 9.126, 6.127], [2.556, 3.998, 7.11], [0.547, 6.599, 10.736], [0.362, 5.014, 10.45], [6.756, 4.701, 14.346], [0.89, 10.231, 17.96], [6.7, 4.818, 6.632], [1.29, 4.928, 7.522], [7.906, 5.872, 14.522], [8.739, 9.872, 8.761], [6.1, 6.041, 23.666], [0.85, 8.795, 21.905], [2.536, 3.758, 18.131], [0.841, 6.067, 21.714], [8.15, 1.039, 14.872], [2.562, 10.218, 20.064], [7.792, 9.891, 17.901], [4.353, 8.797, 21.893], [4.352, 0.822, 21.708], [6.1, 0.791, 23.661], [0.921, 2.482, 17.739], [2.597, 6.042, 23.659], [9.602, 9.915, 22.202], [7.848, 2.078, 23.298], [8.142, 5.357, 17.876], [7.848, 7.327, 23.295], [0.862, 1.121, 19.51], [4.184, 10.272, 18.002], [2.6, 4.724, 16.196], [4.35, 2.08, 23.292], [4.348, 3.545, 21.903], [4.275, 1.178, 19.527], [5.909, 10.164, 19.966], [9.599, 8.48, 23.73], [6.269, 7.451, 19.361], [9.645, 3.686, 18.24], [6.097, 8.482, 23.717], [4.354, 6.352, 19.622], [4.349, 7.332, 23.287], [4.27, 2.603, 17.83], [6.097, 3.232, 23.726], [5.992, 8.409, 16.213], [0.845, 3.543, 21.902], [9.596, 6.038, 23.666], [7.855, 8.792, 21.905], [9.788, 8.894, 18.328], [9.595, 4.662, 22.195], [9.596, 3.23, 23.723], [6.168, 4.937, 19.967], [9.544, 4.917, 20.066], [7.885, 6.218, 19.655], [2.596, 4.663, 22.195], [9.73, 10.142, 19.996], [2.603, 8.481, 23.716], [2.558, 8.948, 18.518], [9.603, 0.789, 23.674], [9.13, 5.883, 16.072], [4.154, 7.719, 18.014], [2.597, 3.231, 23.722], [2.602, 9.914, 22.191], [7.855, 0.816, 21.717], [4.35, 6.067, 21.71], [2.633, 7.504, 19.984], [0.848, 2.078, 23.294], [2.604, 0.79, 23.659], [4.499, 5.159, 18.018], [9.499, 7.46, 19.697], [9.764, 2.271, 19.691], [5.841, 9.05, 18.19], [6.099, 4.663, 22.197], [7.846, 3.538, 21.902], [0.846, 7.329, 23.294], [2.551, 2.28, 19.706], [8.925, 7.785, 16.863], [7.847, 6.066, 21.713], [0.868, 6.337, 19.634], [2.682, 4.966, 19.92], [10.148, 9.334, 14.77], [0.845, 0.82, 21.713], [5.896, 2.329, 19.706], [6.106, 9.914, 22.192], [5.996, 3.654, 18.181], [6.05, 8.364, 12.188], [0.787, 5.017, 18.185], [5.58, 5.619, 13.509], [9.647, 3.957, 16.187], [0.426, 6.397, 15.488], [6.11, 4.484, 15.836], [0.974, 7.729, 18.124], [7.653, 1.442, 12.798], [0.033, 1.861, 15.269], [3.654, 4.227, 12.25], [2.192, 8.146, 13.189], [10.312, 8.446, 12.304], [7.907, 9.465, 15.602], [1.056, 1.498, 11.444], [2.923, 7.148, 15.233], [4.816, 6.43, 16.135], [7.79, 2.761, 17.94], [7.819, 1.086, 19.49]]}, "notes_on_the_results": {"known_limit": "Where our DFT code holds a lanthanide's 4f shell in the core, it uses pslibrary's PAW files with an added f projector. That projector was set by agreement with VASP, so a repeat in VASP isn't wholly independent. "}, "run_times": ["melt and quench of 2 cells with the learned potential PET-MAD, 64 runs (162 atoms): 2,085 to 5,682 s each on 4 vCPUs (AMD EPYC, Intel Xeon).", "r²SCAN relaxation in our DFT code, 128 runs (162 atoms): 158 to 825 s each on 16 vCPUs (AMD EPYC, Intel Xeon).", "HSE06 single point in our DFT code, 4 runs (162 atoms): 717 to 1,024 s each on 16 vCPUs (Intel Xeon)."]}